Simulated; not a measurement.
{"formula": "Ag2FeSiS4", "space_group": "Pc", "property": "altermagnetism and spin splitting", "method": {"name": "r²SCAN", "program": "dft", "known_error": "Its classing of a given order agreed with a second analysis for all 137 antiferromagnets in our tests, so it is as sure as the calculated order and structure."}, "notes": ["These values belong to the calculated collinear order, which may well not be the real one, and another order would have others.", "The remaining notes are on the crystal's structure and ground state.", "r²SCAN can choose the wrong magnetic order, or give one to a crystal that really has none."], "caution": "The crystal's structure or ground state is in some doubt; see the notes after the results.", "structure": {"cell": {"a": 6.436, "b": 6.607, "c": 10.084, "beta": 129.01}, "sites": [["Ag", "2a", 0, 0.1489, 0], ["Ag", "2a", 0.2359, 0.3214, 0.7452], ["Fe", "2a", 0.7458, 0.3178, 0.2396], ["Si", "2a", 0.5008, 0.1857, 0.4935], ["S", "2a", 0.1523, 0.1983, 0.4767], ["S", "2a", 0.4116, 0.3171, 0.2694], ["S", "2a", 0.6124, 0.1237, 0.0062], ["S", "2a", 0.8211, 0.3405, 0.7203]], "relaxed_in": "r²SCAN", "starting_structure": "a calculated one from the Materials Project"}, "values": {"is_altermagnet": false, "largest_spin_moment_within_a_sphere_μB": 3.26, "best_other_order_less_best_altermagnet_meV_per_magnetic_atom": -1.7}, "ground_state": {"method": "r²SCAN", "program": "dft", "energy_above_hull_meV_per_atom": 6, "magnetic_order": "antiferromagnetic"}, "notes_on_the_results": {"notes": ["In the calculated order, spins are parallel out to 5.59 Å, and opposed in all of the Fe–Fe pairs at 5.64 Å and in all at 6.44 Å. The real crystal's pattern can be another.", "It isn't an altermagnet, since a translation takes one spin's atoms to the other's, which makes the two spins' bands the same at every k-point. Of the orders that were searched, the best altermagnet lies 1.7 meV per Fe higher. That compares the best order of each sort on the structure and k-points of the search's rougher runs, and so leaves out what each gains by relaxing.", "The remaining notes are on the crystal's structure and ground state.", "Without a U, the gap in r²SCAN of a compound with moments on an open d shell can be several times too narrow."]}}